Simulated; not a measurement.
{"formula": "Ta5Cu", "space_group": "Cmmm", "property": "relaxed structure and formation energy", "method": {"name": "r²SCAN", "program": "dft", "known_error": "On alloys and other crystals with few anions or none in our tests, it missed measured formation enthalpies by 0.05 eV per atom and volumes by 1.5% on average. Its competing phases and elements may have used any of our builds. Put on one zero, their energies agreed within 0.13 meV per atom in nine of ten, but about one magnetic run in fifty ended in another state."}, "notes": ["A learned potential took the relaxation's first steps, and DFT finished it. No distortion of lower symmetry was looked for, except any that an order of spins or orbitals brings, so the crystal may be unstable against one.", "The values with spin–orbit coupling rest on a further run, with no atom moved. All the others leave it out.", "The hull is built from a list of measured and predicted phases of these elements, in the same method. Most of those were relaxed by a learned potential and then loosely by DFT, which in a few left the potential's cell as it was.", "In our tests the cohesive energies of 22 transition metals missed by 0.4 eV per atom on average, and a compound carries its elements' errors in proportion.", "The states at the Fermi level are averaged over about 0.1 eV.", "A label such as Ta1 counts that element's sites, in the structure's order.", "The formation energy is relative to bcc Ta and fcc Cu.", "Our list of phases has no other structure of this formula, so none was compared."], "structure": {"cell": {"a": 4.516, "b": 13.342, "c": 3.39}, "sites": [["Ta", "2a", 0, 0, 0], ["Ta", "4i", 0, 0.3365, 0], ["Ta", "4j", 0, 0.1637, 0.5], ["Cu", "2c", 0.5, 0, 0.5]], "relaxed_in": "r²SCAN", "before_relaxation": {"source": "a calculated one from the Alexandria database", "space_group": "Cmmm", "cell": {"a": 4.551, "b": 13.418, "c": 3.405}, "sites": [["Ta", "2a", 0, 0, 0], ["Ta", "4i", 0, 0.3363, 0], ["Ta", "4j", 0, 0.1643, 0.5], ["Cu", "2c", 0.5, 0, 0.5]]}}, "values": {"formation_energy_eV_per_atom": 0.102, "energy_above_hull_meV_per_atom": 110, "cohesive_energy_eV_per_atom": 7.18, "band_gap_eV": 0.0, "states_at_fermi_level_per_eV_per_atom": 1.02, "unenhanced_sommerfeld_coefficient_mJ_per_K2_per_mol_of_atoms": 2.41, "density_g_per_cm3": 15.74, "volume_Å3_per_atom": 17.02, "magnetic_order": "none", "formation_energy_with_spin_orbit_eV_per_atom": 0.103, "band_gap_with_spin_orbit_eV": 0.0, "states_at_fermi_level_with_spin_orbit_per_eV_per_atom": 1.04, "dimensions_of_bonding": 3, "is_polar": false, "nearest_neighbours_Å": {"Ta–Cu": 2.76, "Ta–Ta": 2.76}, "neighbours": {"Ta1": "10 Ta (4 at 2.76, 4 at 3.14 and 2 at 3.39 Å) and 4 Cu at 2.82 Å", "Ta2": "2 Cu at 2.76 Å and 12 Ta at 2.82 to 3.39 Å", "Ta3": "12 Ta (8 at 2.76 to 2.86 and 4 at 3.23 to 3.39 Å) and 2 Cu at 3.14 Å", "Cu": "12 Ta (4 at 2.76, 4 at 2.82 and 4 at 3.14 Å)"}, "shortest_distances_of_other_pairs_Å": {"Cu–Cu": 3.39}, "lowest_mixture_of_other_formulas": [{"formula": "Ta", "space_group": "P-42_1m", "share_of_atoms": 0.833, "formation_energy_eV_per_atom": -0.01, "lies_below_the_elements_reference": true, "structure_is_from": "the Materials Project"}, {"formula": "Cu", "share_of_atoms": 0.167}], "energy_above_that_mixture_meV_per_atom": 110}, "notes_on_the_results": {"notes": ["No lower state came from starting with parallel or opposed spins."]}, "run_times": {"relaxation_and_ground_state": ["The learned potential PET-MAD, first guess at the structure, which DFT may not use (6 atoms): 16 s on 4 vCPUs (AMD EPYC).", "r²SCAN single point, 11 runs: from 9 s (6 atoms, 320 k-points, light settings) to 39 s (12 atoms, 160 k-points, spin-polarised, light settings) on 4 vCPUs (Intel Xeon), summing to 3.5 min.", "r²SCAN relaxation (6 atoms, 384 k-points, 6 steps): 35 s on 4 vCPUs (Intel Xeon).", "r²SCAN relaxation (6 atoms, 864 k-points, 4 steps): 15 s on 16 vCPUs (Intel Xeon).", "r²SCAN single point with band energies (6 atoms, 384 k-points, bands at 358 k-points): 8 s on 16 vCPUs (Intel Xeon).", "r²SCAN single point with density of states (6 atoms, 243 k-points, 1,944-point k-mesh for the density of states): 23 s on 4 vCPUs (Intel Xeon).", "r²SCAN+SOC single point with density of states (6 atoms, 243 k-points, 1,944-point k-mesh for the density of states): 36 s on 16 vCPUs (Intel Xeon).", "Together these used 35 vCPU-minutes."]}}